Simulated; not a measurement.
{"formula": "Rb2SiSeS2", "space_group": "C2/m", "property": "Bader charges", "method": {"name": "r²SCAN+rVV10, with Bader's analysis of the density", "program": "our DFT code", "known_error": "In our tests on over 100 crystals, our DFT code's and VASP's mean charges of an element differed by 0.01 e in the median, and by about 0.3 e at most, in perchlorates, where our DFT code's match a calculation with all the electrons."}, "notes": ["A Bader charge is not an oxidation state: in a salt it's usually smaller, and in an alloy it also counts how the atoms share the space.", "Our own script averages the atoms' charges, and gives any maximum of the density on a bond between two like atoms of a non-metal or metalloid to those atoms.", "The remaining notes are on the crystal's structure and ground state.", "The gap in r²SCAN+rVV10 is typically 20 to 30% too narrow, by our tests."], "structure": {"cell": {"a": 13.313, "b": 6.891, "c": 9.651, "beta": 125.24}, "sites": [["Rb", "4i", 0.0768, 0, 0.3616], ["Rb", "4i", 0.2919, 0, 0.1752], ["Si", "4i", 0.3852, 0, 0.8235], ["Se", "4i", 0.3925, 0, 0.5996], ["S", "4g", 0, 0.2645, 0], ["S", "4i", 0.2126, 0, 0.7775]], "relaxed_in": "r²SCAN+rVV10", "starting_structure": "a calculated one from the Open Quantum Materials Database"}, "values": {"mean_charges_e": {"Rb": 0.82, "Si": 2.56, "Se": -1.32, "S": -1.44}, "mean_basin_volumes_Å3": {"Rb": 28.8, "Si": 6.7, "Se": 43.5, "S": 36.5}}, "ground_state": {"method": "r²SCAN+rVV10", "program": "our DFT code", "energy_above_hull_meV_per_atom": 0, "magnetic_order": "none"}, "notes_on_the_results": {"notes": ["The remaining notes are on the crystal's structure and ground state.", "The crystal's relaxation began in space group P-1 with 12 atoms in the primitive cell, and ended within 0.03 Å of the higher symmetry of space group C2/m."]}, "run_times": {"this_property": ["Our DFT code, r²SCAN+rVV10 single point with Bader charges (12 atoms, 120 k-points): 21 s on 16 vCPUs (Intel Xeon)."]}}